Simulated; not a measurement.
{"formula": "Rb5SiO4(OH)", "space_group": "C2/m", "property": "effective masses", "method": {"name": "r²SCAN without spin–orbit coupling or phonons, as the bare bands' conductivity masses, averaged over each edge's carriers at 300 K", "program": "The DFT code and BoltzTraP2 26.3.1", "known_error": "We have no test on bands as narrow as its holes', whose masses depend strongly on the functional, and whose real carriers often hop as small polarons, while in our tests the electrons' masses of 12 semiconductors were 8% off HSE06's."}, "notes": ["A carrier's mass is the harmonic mean over directions.", "The distance to the next band is the least at one k-point, among the states within 0.1 eV of the edge.", "Coordinates of k are in the reciprocal axes of the conventional cell.", "The remaining notes are on the crystal's structure and ground state.", "The gap in r²SCAN is typically 20 to 30% too narrow, by our tests."], "values": {"electron_mass_mₑ": 0.48, "electron_masses_by_direction_mₑ": {"at 22° from a": 0.45, "along b": 0.47, "at 3° from [101]": 0.52}, "electron_density_of_states_mass_mₑ": 0.47, "effective_density_of_conduction_states_at_300_K_per_cm3": 8.1e+18, "conduction_bottom_at": "Γ", "distance_to_the_next_conduction_band_eV": 0.91, "hole_mass_mₑ": 17, "hole_masses_by_direction_mₑ": {"at 3° from the normal to the bc plane": 9.2, "along b": 30, "at 3° from c": 31}, "hole_density_of_states_mass_mₑ": 16, "effective_density_of_valence_states_at_300_K_per_cm3": 1.6e+21, "valence_top_at": "zone-boundary point k = (0, 1, 0)", "distance_to_the_next_valence_band_eV": 0.0}, "structure": {"cell": {"a": 7.381, "b": 10.773, "c": 11.957, "beta": 106.26}, "sites": [["Rb", "4g", 0, 0.1924, 0], ["Rb", "4i", 0.2311, 0, 0.4694], ["Rb", "4i", 0.2874, 0, 0.8969], ["Rb", "8j", 0.1526, 0.2598, 0.3017], ["H", "4h", 0, 0.2879, 0.5], ["Si", "4i", 0.3294, 0, 0.1957], ["O", "4h", 0, 0.1985, 0.5], ["O", "4i", 0.1084, 0, 0.2019], ["O", "4i", 0.4783, 0, 0.3276], ["O", "8j", 0.1303, 0.3753, 0.875]], "relaxed_in": "r²SCAN", "starting_structure": "a calculated one from the Materials Project"}, "ground_state": {"method": "r²SCAN", "program": "dft", "energy_above_hull_meV_per_atom": 0, "magnetic_order": "none"}, "run_times": {"this_property": ["r²SCAN single point with band energies, 5 runs (24 atoms, 24 k-points): from 11 s (bands at 42 k-points) to 41 s (bands at 320 k-points) on 16 vCPUs (AMD EPYC), summing to 2.1 min.", "BoltzTraP2, band interpolation and Boltzmann transport (24 atoms, 7 bands, 429 irreducible k-points): 6 s on 4 vCPUs (AMD EPYC).", "Together these used 35 vCPU-minutes."]}}